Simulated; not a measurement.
{"material": "MoTeSe on WSeS", "family": "stacked monolayers of transition-metal dichalcogenides", "design": {"first": "WSeS", "second": "MoTeSe"}, "what": "The band offsets of one monolayer on another. The barrier for an electron is the second sheet's conduction edge less the first's, and for a hole the first's valence edge less the second's. Where a sheet's two faces are of different elements, the one named last faces the other sheet. A polar sheet's free structure may be given either way up. No sheet's stability was tested. Structures are Cartesian, in Å.", "method": "Each free sheet is relaxed in r²SCAN+rVV10 within its structure type, after a rough relaxation in PBEsol. Its band edges against the vacuum are HSE06's, with r²SCAN's shift by spin–orbit coupling. A slightly strained common cell, relaxed in r²SCAN+rVV10, adds the dipole that joining makes. It stands for a twisted or incommensurate stack, on which the spacing and binding depend. The sheets' mixing of states and screening of each other are left out, as are excitons, and an alloy is one ordered cell. All is in VASP, without spin polarisation.", "check_against_measurements": {"summary": "Five measured barriers for electrons, all between dichalcogenides of Mo, W or Pt, were missed by 0.07 eV on average, and the difference between two that share a sheet by 0.13 eV, against 0.29 for predicting no change. Three are differences of excitons' energies that neglect their binding, so are probably too small (Baranowski 2017, Catanzaro 2023, Zhao 2024), one is converted from a valence offset (Li 2021, with Goryca 2019's gaps), and the only one from tunnelling spectra was missed by 0.26 eV (Zhang 2025). No polar sheet, no sheet of Zr, Hf or Pd, and no gap or binding energy was checked.", "properties": {"barrier for electrons": {"bar": "missed, with only five measured junctions and four independent changes, where it asks for six of each (their error in a change was 0.13 eV, against 0.29 for predicting none)", "least_change_taken_as_resolved": "0.3 eV"}}, "failed": {"barrier for holes": "an error in a change of 1.12 eV, against a bar of 0.35 and 1.07 for predicting no change, mostly through three doubtful measurements among nine"}}, "caution": "Some of these results are doubtful; see the notes after them.", "first": {"name": "WSeS", "formula": "WSeS", "structure_type": "trigonal prisms, like MoS₂", "edges_against_the_facing_vacuum_eV": {"r2SCAN": {"valence": -5.966, "conduction": -4.127}, "HSE06": {"valence": -6.168, "conduction": -3.981}, "HSE06_with_spin_orbit_shift": {"valence": -5.938, "conduction": -4.034}}, "edges_in_this_cell's_zone": ["K", "K"], "gap_eV": 1.904, "least_direct_gap_eV": 1.904, "vacuum_rise_from_far_to_facing_side_eV": 0.709, "before_relaxing": {"symbols": ["S", "W", "Se"], "cell": [[3.1702, 0.0, 0.0], [-1.5851, 2.745474, 0.0], [0.0, 0.0, 17.387262]], "positions": [[0.0, 1.830316, 7.0], [0.0, 0.0, 8.583144], [0.0, 1.830316, 10.387262]]}, "relaxed": {"symbols": ["S", "W", "Se"], "cell": [[3.237731, 0.0, 0.0], [-1.618866, 2.803957, 0.0], [0.0, 0.0, 17.230382]], "positions": [[-0.0, 1.869305, 7.0], [-0.0, 0.0, 8.529773], [-0.0, 1.869305, 10.230382]]}}, "second": {"name": "MoTeSe", "formula": "MoTeSe", "structure_type": "trigonal prisms, like MoS₂", "edges_against_the_facing_vacuum_eV": {"r2SCAN": {"valence": -5.721, "conduction": -4.343}, "HSE06": {"valence": -5.924, "conduction": -4.208}, "HSE06_with_spin_orbit_shift": {"valence": -5.808, "conduction": -4.215}}, "edges_in_this_cell's_zone": ["K", "K"], "gap_eV": 1.592, "least_direct_gap_eV": 1.592, "vacuum_rise_from_far_to_facing_side_eV": 0.82, "before_relaxing": {"symbols": ["Se", "Mo", "Te"], "cell": [[3.3536, 0.0, 0.0], [-1.6768, 2.904303, 0.0], [0.0, 0.0, 17.613473]], "positions": [[-0.0, 1.936202, 7.0], [0.0, 0.0, 8.674731], [-0.0, 1.936202, 10.613473]]}, "relaxed": {"symbols": ["Se", "Mo", "Te"], "cell": [[3.423682, 0.0, 0.0], [-1.711841, 2.964995, 0.0], [0.0, 0.0, 17.458476]], "positions": [[-0.0, 1.976664, 7.0], [-0.0, 0.0, 8.606471], [-0.0, 1.976664, 10.458476]]}}, "alignment": "type I, with both carriers lowest in MoTeSe", "barriers_from_first_into_second_eV": {"electron": -0.189, "hole": -0.122}, "stack": {"principal_strains": [[0.008, 0.008], [-0.0078, -0.0078]], "spacing_A": 3.443, "rigid_binding_meV_per_A2": 17.45, "rise_of_second_sheet_by_the_dipole_eV": -0.008, "before_relaxing": {"symbols": ["S", "W", "Se", "S", "W", "Se", "S", "W", "Se", "S", "W", "Se", "S", "W", "Se", "S", "W", "Se", "S", "W", "Se", "S", "W", "Se", "S", "W", "Se", "S", "W", "Se", "S", "W", "Se", "S", "W", "Se", "S", "W", "Se", "Se", "Mo", "Te", "Se", "Mo", "Te", "Se", "Mo", "Te", "Se", "Mo", "Te", "Se", "Mo", "Te", "Se", "Mo", "Te", "Se", "Mo", "Te", "Se", "Mo", "Te", "Se", "Mo", "Te", "Se", "Mo", "Te", "Se", "Mo", "Te", "Se", "Mo", "Te"], "cell": [[11.767262, 0.0, 0.0], [-5.883631, 10.190746, 0.0], [0.0, 0.0, 24.027858]], "positions": [[-1.357761, 8.100336, 10.230382], [-2.715522, 9.406843, 8.700609], [-1.357761, 8.100336, 7.0], [1.810348, 7.316433, 10.230382], [0.452587, 8.622939, 8.700609], [1.810348, 7.316433, 7.0], [4.978457, 6.532529, 10.230382], [3.620696, 7.839036, 8.700609], [4.978457, 6.532529, 7.0], [8.146566, 5.748626, 10.230382], [6.788805, 7.055132, 8.700609], [8.146566, 5.748626, 7.0], [-0.452587, 4.964722, 10.230382], [-1.810348, 6.271228, 8.700609], [-0.452587, 4.964722, 7.0], [2.715522, 4.180819, 10.230382], [1.357761, 5.487325, 8.700609], [2.715522, 4.180819, 7.0], [5.883631, 3.396915, 10.230382], [4.52587, 4.703421, 8.700609], [5.883631, 3.396915, 7.0], [9.05174, 2.613011, 10.230382], [7.693979, 3.919518, 8.700609], [9.05174, 2.613011, 7.0], [0.452587, 1.829108, 10.230382], [-0.905174, 3.135614, 8.700609], [0.452587, 1.829108, 7.0], [3.620696, 1.045204, 10.230382], [2.262935, 2.351711, 8.700609], [3.620696, 1.045204, 7.0], [6.788805, 0.261301, 10.230382], [5.431044, 1.567807, 8.700609], [6.788805, 0.261301, 7.0], [4.073283, 9.668143, 10.230382], [8.599153, 0.783904, 8.700609], [4.073283, 9.668143, 7.0], [-4.52587, 8.88424, 10.230382], [0.0, 0.0, 8.700609], [-4.52587, 8.88424, 7.0], [8.154841, 0.169999, 13.569382], [9.135446, 1.868458, 15.175853], [8.154841, 0.169999, 17.027858], [5.213025, 5.265373, 13.569382], [6.193631, 6.963831, 15.175853], [5.213025, 5.265373, 17.027858], [5.213025, 1.868457, 13.569382], [6.193631, 3.566915, 15.175853], [5.213025, 1.868457, 17.027858], [-0.670606, 8.662288, 13.569382], [6.193631, 0.17, 15.175853], [-0.670606, 8.662288, 17.027858], [2.27121, 6.96383, 13.569382], [3.251815, 8.662289, 15.175853], [2.27121, 6.96383, 17.027858], [2.27121, 3.566915, 13.569382], [3.251815, 5.265373, 15.175853], [2.27121, 3.566915, 17.027858], [2.27121, 0.169999, 13.569382], [3.251815, 1.868458, 15.175853], [2.27121, 0.169999, 17.027858], [-0.670606, 5.265373, 13.569382], [0.31, 6.963831, 15.175853], [-0.670606, 5.265373, 17.027858], [-0.670606, 1.868457, 13.569382], [0.31, 3.566915, 15.175853], [-0.670606, 1.868457, 17.027858], [5.213025, 8.662288, 13.569382], [0.31, 0.17, 15.175853], [5.213025, 8.662288, 17.027858], [-3.612421, 6.96383, 13.569382], [-2.631816, 8.662289, 15.175853], [-3.612421, 6.96383, 17.027858], [8.154841, 3.566915, 13.569382], [-2.631816, 5.265373, 15.175853], [8.154841, 3.566915, 17.027858]]}, "relaxed": {"symbols": ["S", "W", "Se", "S", "W", "Se", "S", "W", "Se", "S", "W", "Se", "S", "W", "Se", "S", "W", "Se", "S", "W", "Se", "S", "W", "Se", "S", "W", "Se", "S", "W", "Se", "S", "W", "Se", "S", "W", "Se", "S", "W", "Se", "Se", "Mo", "Te", "Se", "Mo", "Te", "Se", "Mo", "Te", "Se", "Mo", "Te", "Se", "Mo", "Te", "Se", "Mo", "Te", "Se", "Mo", "Te", "Se", "Mo", "Te", "Se", "Mo", "Te", "Se", "Mo", "Te", "Se", "Mo", "Te", "Se", "Mo", "Te"], "cell": [[11.767262, 0.0, 0.0], [-5.883631, 10.190746, 0.0], [0.0, 0.0, 24.13398]], "positions": [[-1.360198, 8.098246, 10.210347], [-2.716218, 9.407046, 8.692745], [-1.357716, 8.100088, 7.000531], [1.807391, 7.31885, 10.207109], [0.450782, 8.622747, 8.690919], [1.810065, 7.316396, 7.000194], [4.976965, 6.534018, 10.21396], [3.620579, 7.839697, 8.692064], [4.978904, 6.532302, 7.001049], [8.14751, 5.745103, 10.213191], [6.789192, 7.055233, 8.693464], [8.146949, 5.748829, 7.001143], [-0.451319, 4.961853, 10.20524], [-1.809992, 6.270601, 8.690776], [-0.452397, 4.964994, 7.0], [2.717562, 4.184387, 10.208928], [1.35763, 5.488486, 8.689685], [2.715229, 4.181125, 7.000656], [5.884607, 3.397353, 10.218288], [4.527543, 4.703423, 8.692162], [5.883621, 3.397009, 7.001071], [9.052876, 2.611866, 10.214412], [7.693332, 3.918693, 8.692625], [9.051351, 2.6128, 7.001011], [0.455916, 1.830518, 10.213262], [-0.904653, 3.134308, 8.691094], [0.452517, 1.829163, 7.000995], [3.622583, 1.045839, 10.215558], [2.263571, 2.352102, 8.69228], [3.620609, 1.045734, 7.001165], [6.785872, 0.260981, 10.214818], [5.431241, 1.569268, 8.692888], [6.788629, 0.260866, 7.001283], [4.070764, 9.669112, 10.215888], [8.59862, 0.783284, 8.692921], [4.073271, 9.667959, 7.001259], [-4.525178, 8.883113, 10.216588], [8.2e-05, -0.000297, 8.692918], [-4.525821, 8.884252, 7.001396], [8.156058, 0.17077, 13.654482], [9.134993, 1.869146, 15.271877], [8.154666, 0.169972, 17.133629], [5.213632, 5.261946, 13.654974], [6.193376, 6.963697, 15.270748], [5.212647, 5.265476, 17.133608], [5.213959, 1.868067, 13.652979], [6.193199, 3.566575, 15.272168], [5.213017, 1.868386, 17.133592], [-0.66679, 8.665477, 13.657935], [6.194645, 0.170617, 15.272258], [-0.670544, 8.66196, 17.133788], [2.274187, 6.961493, 13.661168], [3.252827, 8.662792, 15.271482], [2.271151, 6.963795, 17.133809], [2.269581, 3.5635, 13.659252], [3.25211, 5.26415, 15.272457], [2.271169, 3.566841, 17.133821], [2.271023, 0.170731, 13.6539], [3.252128, 1.867255, 15.271775], [2.27098, 0.169948, 17.133416], [-0.672564, 5.267553, 13.663072], [0.310595, 6.964432, 15.272885], [-0.670755, 5.2654, 17.13398], [-0.674544, 1.868851, 13.65601], [0.309257, 3.566505, 15.272426], [-0.670427, 1.868508, 17.13351], [5.213955, 8.660942, 13.653268], [0.309855, 0.169876, 15.270381], [5.213041, 8.662187, 17.1334], [-3.611958, 6.966358, 13.655305], [-2.631617, 8.662815, 15.271099], [-3.612378, 6.963768, 17.133458], [8.152544, 3.568324, 13.653959], [-2.633197, 5.266119, 15.272273], [8.154974, 3.566859, 17.13372]]}}, "notes_on_the_results": {"warnings": ["One barrier is too near zero for this method to settle the type of alignment."]}, "run_times": ["r²SCAN+rVV10 relaxation of a free sheet in VASP, on 10×10 k-points (3 atoms): 328 s on 16 vCPUs (Intel Xeon).", "r²SCAN and HSE06 bands of a free sheet in VASP, on 18×18 k-points, 2 runs (3 atoms): 312 to 591 s each on 16 vCPUs (AMD EPYC, Intel Xeon).", "r²SCAN bands of a free sheet with spin–orbit coupling in VASP, on 36×36 k-points, 2 runs (3 atoms): 416 to 524 s each on 16 vCPUs (AMD EPYC, Intel Xeon).", "r²SCAN+rVV10 relaxation of a free sheet in VASP, on 9×9 k-points (3 atoms): 276 s on 16 vCPUs (Intel Xeon).", "r²SCAN+rVV10 search for the stack's spacing in VASP, on 2×2 k-points (75 atoms): 1,998 s on 60 vCPUs (Intel Xeon).", "r²SCAN+rVV10 relaxation of the stack in VASP, on 2×2 k-points (75 atoms): 1,942 s on 60 vCPUs (Intel Xeon).", "r²SCAN+rVV10 energy and dipole of the stack in VASP, on 2×2 k-points (75 atoms): 2,388 s on 60 vCPUs (AMD EPYC).", "r²SCAN+rVV10 energy and dipole of the stack's lower sheet in VASP, on 2×2 k-points (39 atoms): 374 s on 60 vCPUs (AMD EPYC).", "r²SCAN+rVV10 energy and dipole of the stack's upper sheet in VASP, on 2×2 k-points (36 atoms): 833 s on 60 vCPUs (Intel Xeon)."]}